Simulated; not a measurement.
{"formula": "Cr2B", "space_group": "I4/mcm", "property": "phonon-limited electrical resistivity", "method": {"name": "An attempt at harmonic phonons and their coupling to the electrons by linear response in r²SCAN, without spin–orbit coupling", "program": "dft", "known_error": "In our tests, several metals that have been made had an imaginary phonon in PBEsol, and of the 48 that didn't, three had one in r²SCAN."}, "notes": ["The remaining notes are on the crystal's structure and ground state.", "A real form can lie above another if it is made at high pressure or temperature. DFT can also misrank two forms, as r²SCAN puts rutile above anatase, and hcp Co above bcc.", "r²SCAN puts the magnetic metals Cr, Fe and Co too low in energy beside many of their compounds, so one that has been made can seem unstable, most of all where that element is among its competing phases."], "structure": {"cell": {"a": 5.108, "c": 4.245}, "sites": [["Cr", "8h", 0.166, 0.666, 0], ["B", "4a", 0, 0, 0.25]], "relaxed_in": "r²SCAN", "starting_structure": "a measured one from the Crystallography Open Database"}, "values": {"resistivity_300K_microohm_cm": null}, "ground_state": {"method": "r²SCAN", "program": "dft", "energy_above_hull_meV_per_atom": 66, "magnetic_order": "none"}, "notes_on_the_results": {"notes": ["No value is given. In r²SCAN it has an imaginary harmonic phonon, of 7.9i meV at Γ. The crystal may distort, or be held by its atoms' own motion, or the functional may be wrong. In that phonon, B has 83% of the atoms' mean square displacement and Cr 17%. That displacement is 83% along c and 17% in the plane of a and b. Of the mean square motion between B and its nearest neighbours (Cr and B), 50% is along the bonds and the rest across them.", "The remaining notes are on the crystal's structure and ground state.", "Another structure of this formula, one from the Materials Project in space group Fddd, lies 7 meV per atom below the crystal."]}, "run_times": {"this_property": ["r²SCAN single point, 2 runs (6 atoms): 6 s (12×12×12 k-mesh) and 12 s (192 k-points) on 4 vCPUs.", "r²SCAN relaxation (6 atoms, 9×9×9 k-mesh, 4 steps): 4 s on 16 vCPUs (AMD EPYC).", "r²SCAN DFPT electron–phonon coupling with its ground state, Boltzmann resistivity and Eliashberg equations, stopped early after an imaginary phonon (6 atoms, 9×9×9 k-mesh, 3×3×3 q-mesh): 46 s on 60 vCPUs (Intel Xeon).", "Together these used 48 vCPU-minutes."]}}